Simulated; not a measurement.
{"material": "amorphous Si₆₈Al₃₂ oxynitride with 49% N", "family": "silicate glasses and oxynitrides", "design": {"base": "Si", "second": "Al", "second_percent": 32, "third": null, "third_percent": 0, "fourth": null, "fourth_percent": 0, "nitrogen": 49}, "nominal_atomic_percent": {"Al": 12.91, "N": 29.23, "O": 30.42, "Si": 27.44}, "method": "One cell of this glass, which learned potentials quenched from the melt and DFT then relaxed. One cell's values scatter about the glass's. Springs kept the hot anions from pairing. So fast a quench leaves more disorder than a real glass has, and the composition may really crystallise or unmix. VASP then calculated the cells in r²SCAN+rVV10 at one k-point, without spin. A cell counts as relaxed if no force is over 0.15 eV/Å. A learned potential proposes how the ions follow a strain or a field, and directions in which it slides are pinned. That can leave one cell's modulus a fifth too high. The moduli are Voigt's averages, an upper bound. Neighbours are counted within 1.32 times the cation's usual distance to its three nearest anions, and their means are over the cations. The mean bond length averages each kind of bond's median. The formation energy is from the elements' crystals and molecules, whose runs had their own cutoff and k-meshes, with no correction. The electrons' responses are plain r²SCAN's. The spectrum is of independent electrons on a finer mesh, with the empty bands raised by HSE06's shift. Tauc's line is fitted where α is 30,000 to 200,000 per cm, and no gap is given where it ends well below the cells' lowest transitions. The index is at 633 nm, from ε∞ in a finite field, with that spectrum's dispersion.", "check_against_measurements": {"summary": "Against measurements on dense films and bulk glasses of oxides and oxynitrides, this method's mean error, and its root-mean-square error in a change, were: density 1% low and 5% (45 cases); Young's modulus 18% low and 21% (29 cases); index 1% high and 3% (34 cases); dielectric constant κ 3% low and 37% (76 cases); Tauc gap 13% low and 23% (31 cases, and 1 with no value). Over amorphous materials of all sorts, they were 1% high and 2% for 50 bond lengths, and 1% high and 13% for 53 coordination numbers. No formation energy or thermal conductivity was compared.", "properties": {"density": {"bar": "met", "least_change_taken_as_resolved": "12%"}, "Young's modulus": {"bar": "missed, with an error in a change of 21% (23% among films), against a bar of 11% and 64% for predicting no change", "least_change_taken_as_resolved": "26%"}, "refractive index": {"bar": "missed, with an error in a change of 4.1% among films, against a bar of 3.5% and 19% for predicting no change", "least_change_taken_as_resolved": "7%"}, "dielectric constant κ": {"bar": "missed, with an error in a change of 37% (45% among films), against a bar of 15% and 90% for predicting no change", "least_change_taken_as_resolved": "45%"}, "Tauc gap": {"bar": "missed, with an error in a change of 23%, against a bar of 9% and 39% for predicting no change", "least_change_taken_as_resolved": "26%"}, "mean bond length": {"bar": "missed, with an error in a change of 2.7% among films, against a bar of 2% and 22% for predicting no change", "least_change_taken_as_resolved": "4%"}, "mean coordination number": {"bar": "missed, with an error in a change of 13% (15% among films), against a bar of 10% and 69% for predicting no change", "least_change_taken_as_resolved": "17%"}}}, "atoms_in_the_cell": {"Al": 13, "N": 29, "O": 30, "Si": 27}, "density_g_per_cm3": 2.94, "youngs_modulus_gpa": 150.439, "mean_coordination": 4.05, "mean_bond_length_angstrom": 1.743, "formation_energy_ev_per_atom": -2.039, "bulk_modulus_gpa": 77.015, "shear_modulus_gpa": 64.047, "failures": [], "structure_from_the_learned_potential": {"cubic_cell_side_angstrom": 10.435, "positions_angstrom": {"Al": [[6.406, 2.963, 10.356], [2.869, 2.978, 2.675], [3.122, 5.476, 7.711], [3.203, 1.386, 5.995], [5.204, 1.687, 4.183], [4.789, 7.426, 2.292], [10.21, 7.797, 4.928], [0.129, 2.821, 3.741], [3.665, 4.303, 0.036], [6.202, 5.043, 8.476], [0.685, 7.368, 8.847], [3.49, 9.99, 8.201], [1.042, 4.194, 8.626]], "N": [[7.239, 3.689, 1.448], [1.873, 9.596, 4.115], [1.422, 6.966, 4.412], [5.598, 0.019, 0.8], [2.911, 5.128, 5.969], [0.611, 10.174, 1.657], [8.132, 5.044, 3.71], [0.285, 4.398, 4.765], [2.963, 0.138, 1.485], [4.526, 2.116, 2.579], [4.254, 8.124, 3.935], [9.078, 1.206, 6.188], [7.854, 6.191, 0.453], [5.688, 3.232, 8.01], [4.846, 8.894, 8.743], [4.424, 2.345, 10.353], [1.469, 0.948, 6.302], [9.379, 6.966, 8.718], [4.24, 1.248, 7.551], [9.171, 6.556, 5.915], [9.207, 8.817, 3.691], [1.555, 8.176, 10.252], [7.295, 9.039, 10.124], [1.626, 1.887, 3.41], [10.357, 4.656, 10.016], [8.729, 2.387, 3.74], [5.692, 5.836, 2.435], [5.525, 4.746, 10.215], [2.962, 3.872, 8.704]], "O": [[8.352, 3.835, 6.034], [4.063, 2.766, 5.19], [5.543, 4.925, 4.913], [2.862, 9.235, 6.733], [9.445, 8.239, 1.073], [2.814, 7.597, 2.149], [6.504, 1.974, 5.515], [6.897, 6.876, 7.75], [6.911, 7.217, 4.515], [2.124, 3.7, 1.166], [2.996, 5.915, 0.12], [7.899, 4.612, 8.777], [6.511, 9.704, 4.219], [4.696, 6.227, 7.865], [6.962, 0.598, 7.66], [7.449, 1.574, 10.101], [2.952, 4.541, 3.645], [8.274, 8.913, 7.023], [1.493, 5.985, 8.124], [10.055, 3.712, 2.136], [7.062, 8.145, 2.172], [0.891, 6.02, 1.649], [4.384, 0.305, 5.005], [9.83, 0.344, 8.268], [8.349, 0.118, 1.724], [4.953, 7.782, 0.637], [2.268, 0.085, 9.361], [0.349, 2.923, 7.72], [5.415, 8.504, 6.291], [0.349, 8.791, 6.281]], "Si": [[0.081, 1.454, 7.176], [9.133, 5.025, 5.183], [5.431, 7.725, 7.677], [1.784, 0.318, 2.785], [9.565, 9.496, 2.103], [6.574, 5.747, 3.873], [4.021, 4.41, 4.977], [7.919, 7.85, 0.748], [8.202, 2.355, 5.336], [2.558, 8.047, 3.755], [4.363, 1.113, 1.178], [2.029, 6.925, 0.873], [7.535, 8.502, 3.697], [7.299, 0.201, 0.47], [1.575, 9.728, 5.856], [8.899, 5.555, 9.626], [8.488, 7.312, 7.31], [5.551, 9.015, 10.274], [6.532, 5.229, 1.076], [8.371, 3.679, 2.655], [4.151, 2.62, 8.668], [0.624, 4.52, 1.095], [5.085, 9.198, 4.895], [5.952, 1.76, 7.199], [1.694, 5.342, 4.766], [8.485, 0.049, 7.334], [1.802, 9.848, 0.349]]}}, "structure_relaxed_by_dft": {"cubic_cell_side_angstrom": 10.406, "positions_angstrom": {"Al": [[6.389, 2.961, 10.297], [2.873, 2.976, 2.662], [3.099, 5.473, 7.691], [3.174, 1.391, 5.964], [5.194, 1.672, 4.174], [4.768, 7.397, 2.287], [10.18, 7.767, 4.932], [0.129, 2.806, 3.725], [3.654, 4.302, 0.032], [6.186, 5.035, 8.443], [0.686, 7.414, 8.742], [3.468, 9.967, 8.187], [1.027, 4.186, 8.59]], "N": [[7.219, 3.67, 1.429], [1.854, 9.563, 4.126], [1.405, 6.94, 4.39], [5.6, 0.034, 0.801], [2.906, 5.13, 5.948], [0.623, 10.144, 1.669], [8.111, 5.02, 3.695], [0.287, 4.372, 4.754], [2.968, 0.148, 1.489], [4.529, 2.124, 2.577], [4.234, 8.099, 3.924], [9.047, 1.176, 6.178], [7.838, 6.175, 0.461], [5.666, 3.227, 7.974], [4.831, 8.884, 8.729], [4.416, 2.348, 10.318], [1.464, 0.91, 6.318], [9.353, 6.955, 8.692], [4.218, 1.239, 7.525], [9.138, 6.522, 5.902], [9.187, 8.814, 3.707], [1.552, 8.176, 10.192], [7.292, 9.023, 10.09], [1.642, 1.886, 3.427], [10.321, 4.633, 9.983], [8.709, 2.362, 3.72], [5.668, 5.807, 2.435], [5.507, 4.745, 10.178], [2.937, 3.861, 8.669]], "O": [[8.327, 3.8, 6.016], [4.054, 2.762, 5.183], [5.544, 4.912, 4.914], [2.864, 9.154, 6.74], [9.43, 8.222, 1.085], [2.802, 7.582, 2.13], [6.487, 1.951, 5.491], [6.868, 6.852, 7.737], [6.897, 7.203, 4.507], [2.125, 3.695, 1.158], [2.983, 5.909, 0.096], [7.878, 4.6, 8.744], [6.485, 9.697, 4.204], [4.67, 6.217, 7.843], [6.923, 0.583, 7.637], [7.439, 1.58, 10.042], [2.953, 4.535, 3.63], [8.237, 8.879, 6.979], [1.465, 5.975, 8.083], [10.034, 3.706, 2.132], [7.047, 8.131, 2.172], [0.883, 6.015, 1.633], [4.356, 0.301, 4.993], [9.791, 0.318, 8.269], [8.341, 0.136, 1.714], [4.959, 7.757, 0.638], [2.259, 0.124, 9.343], [0.334, 2.907, 7.696], [5.419, 8.492, 6.278], [0.371, 8.704, 6.333]], "Si": [[0.074, 1.429, 7.172], [9.107, 4.993, 5.167], [5.406, 7.713, 7.664], [1.792, 0.318, 2.797], [9.545, 9.479, 2.116], [6.564, 5.73, 3.863], [4.018, 4.408, 4.968], [7.908, 7.832, 0.745], [8.187, 2.323, 5.315], [2.539, 8.022, 3.74], [4.365, 1.124, 1.177], [2.014, 6.924, 0.845], [7.516, 8.493, 3.696], [7.299, 0.213, 0.455], [1.578, 9.668, 5.874], [8.877, 5.542, 9.599], [8.459, 7.281, 7.29], [5.548, 8.999, 10.251], [6.511, 5.214, 1.072], [8.345, 3.656, 2.639], [4.126, 2.613, 8.636], [0.623, 4.511, 1.083], [5.064, 9.172, 4.884], [5.925, 1.754, 7.171], [1.686, 5.323, 4.754], [8.446, 0.036, 7.327], [1.8, 9.834, 0.354]]}}, "run_times": ["melt and quench on the learned potential PET-MAD-S 1.6 (with VASP's single points, to correct its pressure), 6 runs (97 to 99 atoms): 4,753 to 5,066 s each on 4 vCPUs (AMD EPYC).", "r²SCAN+rVV10 relaxation in VASP, 6 runs (97 to 99 atoms): 176 to 329 s each on 16 vCPUs (AMD EPYC, Intel Xeon).", "r²SCAN response to a field in VASP, 4 runs (97 to 99 atoms): 498 to 886 s each on 16 vCPUs (AMD EPYC, Intel Xeon).", "r²SCAN+rVV10 force constants in VASP, 4 runs (97 to 99 atoms): 379 to 539 s each on 16 vCPUs (Intel Xeon).", "r²SCAN+rVV10 elastic constants in VASP, 6 runs (97 to 99 atoms): 579 to 1,111 s each on 16 vCPUs (AMD EPYC, Intel Xeon).", "HSE06 levels in VASP, 4 runs (97 to 99 atoms): 62 to 127 s each on 16 vCPUs (AMD EPYC, Intel Xeon).", "r²SCAN optical spectrum in VASP, 4 runs (97 to 99 atoms): 358 to 526 s each on 16 vCPUs (AMD EPYC)."]}